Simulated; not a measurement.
{"formula": "YMn3Al4O12", "space_group": "Im-3", "property": "magnetic ground state among collinear orders", "method": {"name": "r²SCAN+U (U = 1.7 eV on Mn)", "program": "dft", "known_error": "On oxides and halides with a U in our tests, it told rightly whether a magnet has a net moment or is an antiferromagnet in 158 of 184, missed measured ordered moments by 0.3 μB on average, and gave an order to 10 of 11 that really have none."}, "notes": ["The moments are spins alone, and a site's is that within a sphere whose radius is about 0.4 of its atom's shortest bond.", "In our tests on oxides, the gap in r²SCAN with a U missed measured ones by 0.5 eV on average, and was about as often too wide as too narrow."], "caution": "Some of these results are doubtful; see the notes after them.", "structure": {"cell": {"a": 7.174}, "sites": [["Y", "2a", 0, 0, 0], ["Mn", "6b", 0, 0.5, 0.5], ["Al", "8c", 0.25, 0.25, 0.25], ["O", "24g", 0, 0.181, 0.3021]], "relaxed_in": "r²SCAN+U (U = 1.7 eV on Mn)", "starting_structure": "a calculated one from the Open Quantum Materials Database"}, "values": {"magnetic_order": "antiferromagnetic", "kind_of_order_is_decided_in_this_method": true, "net_moment_μB_per_formula_unit": 0.0, "site_moments_μB": {"Mn": [3.37, -3.37], "O": [0.04, -0.04]}, "list_of_orders": [{"order": "the ground state's order (spins opposed in all of the Mn–Mn pairs at 3.59 Å)", "energy_meV_per_magnetic_atom": -12.3}, {"order": "spins opposed in 2/3 of the Mn–Mn pairs at 3.59 Å", "energy_meV_per_magnetic_atom": -9.1}, {"order": "spins opposed in 1/3 of the Mn–Mn pairs at 3.59 Å", "energy_meV_per_magnetic_atom": -5.3}, {"order": "parallel spins", "energy_meV_per_magnetic_atom": 0}]}, "ground_state": {"method": "r²SCAN+U", "program": "dft", "energy_above_hull_meV_per_atom": 2}, "notes_on_the_results": {"notes": ["By their coarse meshes of k-points, the list's energies can be several meV off.", "Spins are opposed in all of the Mn–Mn pairs at 3.59 Å and in none at 5.07 Å. The spins form alternating (111) layers, 2.1 Å apart.", "This is the lowest state found from four collinear starts. The list's distances and energies, per Mn, are from rougher runs with fewer k-points, on the structure relaxed from parallel spins. With the full k-points, and relaxed only where that promised a gain, this state lies 12.1 meV per Mn below parallel spins.", "The electrons with a U may settle in several states, and this is the lowest that a search found in this cell."]}}